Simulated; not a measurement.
{"material": "SrTiO₃/La₀.₅Bi₀.₅Sc₀.₅Lu₀.₅O₃ on BaTiO₃(001)", "family": "junctions of perovskite oxides", "design": {"substrate": "BaTiO3", "face": "001", "first": "SrTiO3", "second": "La0.5Bi0.5Sc0.5Lu0.5O3"}, "junction": "SrTiO₃/La₀.₅Bi₀.₅Sc₀.₅Lu₀.₅O₃ on BaTiO₃(001)", "structure": "perovskite", "substrate": "BaTiO₃", "face": "(001)", "method": {"program": "dft", "version": "0.2.0 for most permittivities and relaxations of superlattices", "settings": "PAW at 520 eV. Each layer is relaxed in r²SCAN as a strained bulk crystal. Its band edges are those of a dielectric-dependent hybrid, which is PBE0 with its share of exact exchange set once to the inverse of the layer's electronic permittivity in r²SCAN. r²SCAN adds the shifts from a finer k-mesh and from spin–orbit coupling. The potentials at the atoms of an r²SCAN superlattice line up the two layers, whose middles are held while the interfaces relax, and the barriers are the mean of its two interfaces'."}, "check_against_measurements": {"summary": "The barrier for holes was compared with five measured junctions (Schafranek et al., 2011; Treske et al., 2015; Baniecki et al., 2017; Kim et al., 2019; Hoffmann et al., 2026), which are too few for a verdict. Two of the five are photoemission values that their authors think 0.3 and 0.4 eV too small, and two more junctions were left out since laboratories disagree. Its mean error was 0.58 eV in a value, more than the measured values' mean size of 0.34 eV, and 0.43 eV in a change between two junctions, which beats predicting no change (0.73 eV) only through one of the five. Two barriers calculated as 1.1 eV were measured as 0.16 and 0.30 eV, and one calculated as −0.54 eV as 0.15 eV. HSE06, which hadn't been chosen beforehand, did better on the same five, with 0.37 eV in a value and 0.16 eV in a change. The barrier for electrons did worse than predicting no change, with a mean error of 1.2 eV on six junctions, whose values were derived from valence offsets and gaps, or from tunnelling fits that their authors call underestimates (Kim et al., 2017 and 2019; Cho et al., 2021). Alloys and the gaps are unchecked.", "properties": {"barrier for holes": {"bar": "missed, with too few cases, an error in a change of 0.43 eV, against a bar of 0.35 and 0.73 for predicting no change, and an error in a value of 0.58 eV, against a bar of 0.17", "least_change_taken_as_resolved": "0.75 eV"}}, "failed": {"barrier for electrons": "an error in a change of 0.83 eV, against a bar of 0.13 and 0.27 for predicting no change"}}, "warnings": "An alloy is one small ordered cell, the interfaces are undoped, and the atoms don't vibrate. Whether a layer could be grown, or would relax its strain, separate or take another structure, is untested. Each bulk layer keeps a centre of inversion, so a ferroelectric is calculated unpolarised. The superlattice's free planes can polarise. In five junctions with a titanate, barring their moves in the plane changed the r²SCAN line-up by up to 0.05 eV. Relaxed in the DFT code's r²SCAN, eleven alloys' lattice constants lay from 0.1% below to 0.8% above the interpolated ones, so an alloy's strains can be out by that much. Two B cations in equal amounts are in rock-salt order, whose gap may be far from a random alloy's. The layers share an AO plane at one interface and a BO₂ plane at the other, and the barriers are the mean of the two. Those planes leave no charge even where the cations' valences differ, so any electron gas is left out.", "definitions": "The barrier for electrons is the second layer's conduction edge less the first's, and that for holes is the first's valence edge less the second's. Of the four methods, the last is the result, and the only one that the check against measurements speaks of. The substrate only sets the lattice in the plane. Strain is positive under tension, against a lattice that in an alloy is interpolated linearly between calculated ones.", "barriers_from_the_first_layer_into_the_second_eV": {"r²SCAN": {"electrons": 1.834, "holes": -0.534}, "HSE06": {"electrons": 1.688, "holes": -0.724}, "dielectric-dependent hybrid": {"electrons": 1.774, "holes": -0.572}, "that hybrid with spin–orbit coupling": {"electrons": 1.083, "holes": -0.592}}, "calculated_alignment": "staggered (type II)", "layers": [{"material": "SrTiO₃", "is_an_ordered_model_of_an_alloy": false, "strains_along_the_cell_vectors_in_the_plane_percent": [2.26, 2.26], "principal_strains_in_the_plane_percent": [2.26, 2.26], "strain_along_the_growth_percent": -1.4, "mean_bonds_A": {"Ti–O": 1.977}, "mean_B_O_B_angles_degrees": {"in the plane": 174.3, "across the plane": 171.2}, "electronic_permittivity_r2scan": 5.7, "share_of_exact_exchange": 0.176, "orbitals_of_the_edges_r2scan": {"valence": {"O 2p": 0.998}, "conduction": {"O 2p": 0.008, "Ti 3d": 0.992}}, "gap_eV": {"r²SCAN": 2.221, "HSE06": 3.304, "dielectric-dependent hybrid": 3.371, "that hybrid with spin–orbit coupling": 3.366}, "structure_before_relaxing_A": {"symbols": ["O", "O", "O", "O", "O", "O", "O", "O", "O", "O", "O", "O", "Ti", "Ti", "Ti", "Ti", "Sr", "Sr", "Sr", "Sr"], "cell": [[5.649, 0.0, 0.0], [0.0, 5.649, 0.0], [0.0, 0.0, 7.707819]], "positions": [[1.271025, 1.553475, -0.192698], [4.095525, 1.271025, 0.192698], [1.553475, 4.377975, -0.192698], [4.377975, 4.095525, 0.192698], [0.282446, 0.0, 1.926955], [2.542054, 2.8245, 1.926955], [1.271025, 1.553475, 4.046608], [4.095525, 1.271025, 3.661211], [1.553475, 4.377975, 4.046608], [4.377975, 4.095525, 3.661211], [-0.282446, 0.0, 5.780864], [3.106946, 2.8245, 5.780864], [0.0, 0.0, 0.0], [2.8245, 2.8245, 0.0], [0.0, 0.0, 3.853909], [2.8245, 2.8245, 3.853909], [2.8245, 0.0, 1.926955], [0.0, 2.8245, 1.926955], [2.8245, 0.0, 5.780864], [0.0, 2.8245, 5.780864]]}, "structure_after_relaxing_A": {"symbols": ["O", "O", "O", "O", "O", "O", "O", "O", "O", "O", "O", "O", "Ti", "Ti", "Ti", "Ti", "Sr", "Sr", "Sr", "Sr"], "cell": [[5.649, 0.0, 0.0], [0.0, 5.649, 0.0], [0.0, 0.0, 7.702732]], "positions": [[1.412153, 1.412364, 7.603117], [4.236653, 1.412136, 0.099615], [1.412347, 4.236864, 7.603117], [4.236847, 4.236636, 0.099615], [0.147382, 3.7e-05, 1.925683], [2.677118, 2.824537, 1.925683], [1.412153, 1.412364, 3.950981], [4.236653, 1.412136, 3.751751], [1.412347, 4.236864, 3.950981], [4.236847, 4.236636, 3.751751], [5.501618, -3.7e-05, 5.777049], [2.971882, 2.824463, 5.777049], [-0.0, 0.0, 0.0], [2.8245, 2.8245, 0.0], [0.0, 0.0, 3.851366], [2.8245, 2.8245, 3.851366], [2.820134, -5.2e-05, 1.925683], [0.004366, 2.824448, 1.925683], [2.828866, 5.2e-05, 5.777049], [-0.004366, 2.824552, 5.777049]]}}, {"material": "La₀.₅Bi₀.₅Sc₀.₅Lu₀.₅O₃", "is_an_ordered_model_of_an_alloy": true, "strains_along_the_cell_vectors_in_the_plane_percent": [-2.72, -2.72], "principal_strains_in_the_plane_percent": [-2.72, -2.72], "strain_along_the_growth_percent": 2.83, "mean_bonds_A": {"Sc–O": 2.103, "Lu–O": 2.19}, "mean_B_O_B_angles_degrees": {"in the plane": 141.4, "across the plane": 146.2}, "electronic_permittivity_r2scan": 5.15, "share_of_exact_exchange": 0.194, "orbitals_of_the_edges_r2scan": {"valence": {"O 2p": 0.788, "Lu 4f": 0.04, "La 4f": 0.007, "Bi 6s": 0.151}, "conduction": {"O 2s": 0.067, "O 2p": 0.153, "Sc 3d": 0.114, "Lu 5d": 0.086, "La 5d": 0.018, "La 4f": 0.025, "Bi 6s": 0.007, "Bi 6p": 0.516}}, "gap_eV": {"r²SCAN": 3.521, "HSE06": 4.268, "dielectric-dependent hybrid": 4.573, "that hybrid with spin–orbit coupling": 3.858}, "structure_before_relaxing_A": {"symbols": ["O", "O", "O", "O", "O", "O", "O", "O", "O", "O", "O", "O", "Sc", "Lu", "Lu", "Sc", "La", "Bi", "La", "Bi"], "cell": [[5.649, 0.0, 0.0], [0.0, 5.649, 0.0], [0.0, 0.0, 8.350067]], "positions": [[1.271025, 1.553475, -0.208735], [4.095525, 1.271025, 0.208735], [1.553475, 4.377975, -0.208735], [4.377975, 4.095525, 0.208735], [0.282473, 0.0, 2.087517], [2.542027, 2.8245, 2.087517], [1.271025, 1.553475, 4.383768], [4.095525, 1.271025, 3.966299], [1.553475, 4.377975, 4.383768], [4.377975, 4.095525, 3.966299], [-0.282473, 0.0, 6.26255], [3.106973, 2.8245, 6.26255], [0.0, 0.0, 0.0], [2.8245, 2.8245, 0.0], [0.0, 0.0, 4.175034], [2.8245, 2.8245, 4.175034], [2.8245, 0.0, 2.087517], [0.0, 2.8245, 2.087517], [2.8245, 0.0, 6.26255], [0.0, 2.8245, 6.26255]]}, "structure_after_relaxing_A": {"symbols": ["O", "O", "O", "O", "O", "O", "O", "O", "O", "O", "O", "O", "Sc", "Lu", "Lu", "Sc", "La", "Bi", "La", "Bi"], "cell": [[5.649, 0.0, 0.0], [0.0, 5.649, 0.0], [0.036365, 0.032149, 8.445686]], "positions": [[1.077325, 1.748715, 7.875179], [3.902346, 1.021094, 0.397042], [1.783019, 4.660055, 8.048644], [4.60804, 3.932434, 0.570507], [0.576169, 0.195772, 2.068074], [2.165485, 2.992803, 2.14878], [1.151621, 1.777179, 4.819924], [3.834679, 1.09673, 3.833381], [1.850686, 4.584419, 4.612305], [4.533744, 3.90397, 3.625762], [5.109195, -0.163623, 6.377612], [3.519879, 2.688346, 6.296906], [-0.0, 0.0, -0.0], [2.8245, 2.8245, 0.0], [0.018182, 0.016075, 4.222843], [2.842682, 2.840575, 4.222843], [2.891516, -0.221351, 2.118732], [-0.062821, 2.644915, 2.101005], [2.793849, 0.2535, 6.326954], [0.099186, 3.036234, 6.344681]]}}], "superlattice": {"thicknesses_A": {"La₀.₅Bi₀.₅Sc₀.₅Lu₀.₅O₃": 23.2, "SrTiO₃": 25.0}, "atoms_held": [1, 3, 6, 8, 11, 14, 17, 20, 23, 26, 29, 31, 34, 36, 39, 42, 45, 48, 51, 53, 56, 59, 63, 66, 70, 73, 76, 79, 82, 85, 89, 92, 95, 98, 102, 105, 108, 111, 115, 118], "structure_before_relaxing_A": {"symbols": ["O", "O", "O", "O", "O", "O", "O", "O", "O", "O", "O", "O", "O", "O", "O", "O", "O", "O", "O", "O", "O", "O", "O", "O", "O", "O", "O", "O", "O", "O", "O", "O", "O", "Sc", "Sc", "Sc", "Lu", "Lu", "Lu", "Lu", "Lu", "Sc", "Sc", "Sc", "La", "La", "La", "Bi", "Bi", "Bi", "La", "La", "Bi", "Bi", "Bi", "O", "O", "O", "O", "O", "O", "O", "O", "O", "O", "O", "O", "O", "O", "O", "O", "O", "O", "O", "O", "O", "O", "O", "O", "O", "O", "O", "O", "O", "O", "O", "O", "O", "O", "O", "O", "O", "O", "O", "Ti", "Ti", "Ti", "Ti", "Ti", "Ti", "Ti", "Ti", "Ti", "Ti", "Ti", "Ti", "Ti", "Sr", "Sr", "Sr", "Sr", "Sr", "Sr", "Sr", "Sr", "Sr", "Sr", "Sr", "Sr", "Sr"], "cell": [[5.649, 0.0, 0.0], [0.0, 5.649, 0.0], [0.100004, 0.08841, 48.259516]], "positions": [[1.140964, 1.804976, 47.689008], [1.077325, 1.748715, 7.875179], [1.11369, 1.780864, 16.320865], [3.938711, 1.053243, 8.842728], [3.975076, 1.085392, 17.288414], [1.846658, 4.716316, 47.862474], [1.783019, 4.660055, 8.048644], [1.819384, 4.692204, 16.49433], [4.644405, 3.964583, 9.016193], [4.68077, 3.996732, 17.461879], [0.576169, 0.195772, 2.068074], [0.612534, 0.227921, 10.51376], [0.648899, 0.26007, 18.959446], [2.165485, 2.992803, 2.14878], [2.20185, 3.024952, 10.594466], [2.238215, 3.057101, 19.040152], [1.151621, 1.777179, 4.819924], [1.187986, 1.809328, 13.26561], [1.224351, 1.841477, 21.711296], [3.834679, 1.09673, 3.833381], [3.871044, 1.128879, 12.279067], [3.907409, 1.161028, 20.724753], [1.850686, 4.584419, 4.612305], [1.887051, 4.616568, 13.057991], [1.923416, 4.648717, 21.503677], [4.533744, 3.90397, 3.625762], [4.570109, 3.936119, 12.071448], [4.606474, 3.968268, 20.517134], [5.109195, 5.485377, 6.377612], [5.14556, 5.517526, 14.823298], [3.519879, 2.688346, 6.296906], [3.556244, 2.720495, 14.742592], [3.592609, 2.752644, 23.188278], [0.0, -0.0, 0.0], [0.036365, 0.032149, 8.445686], [0.07273, 0.064298, 16.891372], [2.860865, 2.856649, 8.445686], [2.89723, 2.888798, 16.891372], [0.018182, 0.016075, 4.222843], [0.054547, 0.048224, 12.668529], [0.090912, 0.080373, 21.114215], [2.842682, 2.840575, 4.222843], [2.879047, 2.872724, 12.668529], [2.915412, 2.904873, 21.114215], [2.891516, 5.427649, 2.118732], [2.927881, 5.459798, 10.564418], [2.964246, 5.491947, 19.010104], [5.586179, 2.644915, 2.101005], [5.622544, 2.677064, 10.546691], [5.658909, 2.709213, 18.992377], [2.793849, 0.2535, 6.326954], [2.830214, 0.285649, 14.77264], [0.099186, 3.036234, 6.344681], [0.135551, 3.068383, 14.790367], [0.171916, 3.100532, 23.236053], [1.512157, 1.500774, 25.051704], [1.512157, 1.500774, 32.754436], [1.512157, 1.500774, 40.457169], [4.336657, 1.500546, 25.250934], [4.336657, 1.500546, 32.953667], [4.336657, 1.500546, 40.656399], [4.236653, 1.412136, 0.099615], [1.512351, 4.325274, 25.051704], [1.512351, 4.325274, 32.754436], [1.512351, 4.325274, 40.457169], [4.336851, 4.325046, 25.250934], [4.336851, 4.325046, 32.953667], [4.336851, 4.325046, 40.656399], [4.236847, 4.236636, 0.099615], [0.247386, 0.088447, 27.077002], [0.247386, 0.088447, 34.779734], [0.247386, 0.088447, 42.482467], [2.777122, 2.912947, 27.077002], [2.777122, 2.912947, 34.779734], [2.777122, 2.912947, 42.482467], [1.512157, 1.500774, 29.102301], [1.512157, 1.500774, 36.805032], [1.512157, 1.500774, 44.507764], [4.336657, 1.500546, 28.903071], [4.336657, 1.500546, 36.605802], [4.336657, 1.500546, 44.308535], [1.512351, 4.325274, 29.102301], [1.512351, 4.325274, 36.805032], [1.512351, 4.325274, 44.507764], [4.336851, 4.325046, 28.903071], [4.336851, 4.325046, 36.605802], [4.336851, 4.325046, 44.308535], [5.601622, 0.088373, 23.225637], [5.601622, 0.088373, 30.928369], [5.601622, 0.088373, 38.631101], [5.601622, 0.088373, 46.333832], [3.071886, 2.912873, 30.928369], [3.071886, 2.912873, 38.631101], [3.071886, 2.912873, 46.333832], [0.100004, 0.08841, 25.15132], [0.100004, 0.08841, 32.854051], [0.100004, 0.08841, 40.556784], [2.924504, 2.91291, 25.15132], [2.924504, 2.91291, 32.854051], [2.924504, 2.91291, 40.556784], [2.8245, 2.8245, 0.0], [0.100004, 0.08841, 29.002686], [0.100004, 0.08841, 36.705418], [0.100004, 0.08841, 44.40815], [2.924504, 2.91291, 29.002686], [2.924504, 2.91291, 36.705418], [2.924504, 2.91291, 44.40815], [2.920138, 0.088358, 27.077002], [2.920138, 0.088358, 34.779734], [2.920138, 0.088358, 42.482467], [0.10437, 2.912858, 27.077002], [0.10437, 2.912858, 34.779734], [0.10437, 2.912858, 42.482467], [2.92887, 0.088462, 23.225637], [2.92887, 0.088462, 30.928369], [2.92887, 0.088462, 38.631101], [2.92887, 0.088462, 46.333832], [0.095638, 2.912962, 30.928369], [0.095638, 2.912962, 38.631101], [5.744638, 2.912962, 46.333832]]}, "structure_after_relaxing_A": {"symbols": ["O", "O", "O", "O", "O", "O", "O", "O", "O", "O", "O", "O", "O", "O", "O", "O", "O", "O", "O", "O", "O", "O", "O", "O", "O", "O", "O", "O", "O", "O", "O", "O", "O", "Sc", "Sc", "Sc", "Lu", "Lu", "Lu", "Lu", "Lu", "Sc", "Sc", "Sc", "La", "La", "La", "Bi", "Bi", "Bi", "La", "La", "Bi", "Bi", "Bi", "O", "O", "O", "O", "O", "O", "O", "O", "O", "O", "O", "O", "O", "O", "O", "O", "O", "O", "O", "O", "O", "O", "O", "O", "O", "O", "O", "O", "O", "O", "O", "O", "O", "O", "O", "O", "O", "O", "O", "Ti", "Ti", "Ti", "Ti", "Ti", "Ti", "Ti", "Ti", "Ti", "Ti", "Ti", "Ti", "Ti", "Sr", "Sr", "Sr", "Sr", "Sr", "Sr", "Sr", "Sr", "Sr", "Sr", "Sr", "Sr", "Sr"], "cell": [[5.649, 0.0, 0.0], [0.0, 5.649, 0.0], [0.100004, 0.08841, 48.259516]], "positions": [[1.3924, 1.754456, 48.073753], [1.077325, 1.748715, 7.875179], [1.115479, 1.786219, 16.317015], [3.938711, 1.053243, 8.842728], [3.952332, 1.075119, 17.263651], [1.839052, 4.521661, 48.140905], [1.783019, 4.660055, 8.048644], [1.815674, 4.696282, 16.491713], [4.644405, 3.964583, 9.016193], [4.665439, 4.021172, 17.464253], [0.529686, 0.180013, 2.109879], [0.612534, 0.227921, 10.51376], [0.63133, 0.256284, 18.955004], [2.282492, 2.937862, 2.075743], [2.20185, 3.024952, 10.594466], [2.262773, 3.096615, 19.0158], [1.169819, 1.764003, 4.82098], [1.187986, 1.809328, 13.26561], [1.026301, 1.984818, 21.266083], [3.871752, 1.114766, 3.777442], [3.871044, 1.128879, 12.279067], [3.796049, 1.092474, 20.833068], [1.882964, 4.599446, 4.543478], [1.887051, 4.616568, 13.057991], [1.729921, 4.531517, 21.66926], [4.527948, 3.904273, 3.583265], [4.570109, 3.936119, 12.071448], [4.517901, 3.998889, 20.524948], [5.103629, 5.487012, 6.378674], [5.14556, 5.517526, 14.823298], [3.526095, 2.674554, 6.283371], [3.556244, 2.720495, 14.742592], [2.875618, 2.763755, 23.254926], [0.055694, -0.010892, 0.104375], [0.036365, 0.032149, 8.445686], [0.0634, 0.0601, 16.878121], [2.860865, 2.856649, 8.445686], [2.921034, 2.900593, 16.871284], [0.009666, 0.000174, 4.232243], [0.054547, 0.048224, 12.668529], [0.053091, 0.109675, 21.086487], [2.849287, 2.834064, 4.17212], [2.879047, 2.872724, 12.668529], [2.902516, 2.855807, 21.06315], [2.871715, 5.436193, 2.089753], [2.927881, 5.459798, 10.564418], [2.982243, 5.495508, 18.956407], [5.525771, 2.648451, 1.999], [5.622544, 2.677064, 10.546691], [5.726694, 2.705701, 19.065985], [2.785448, 0.246848, 6.315186], [2.830214, 0.285649, 14.77264], [0.097062, 3.009152, 6.334778], [0.135551, 3.068383, 14.790367], [0.634142, 3.241206, 23.116678], [1.426868, 1.477294, 25.096229], [1.512157, 1.500774, 32.754436], [1.482212, 1.485358, 40.449424], [4.277037, 1.471489, 25.352243], [4.336657, 1.500546, 32.953667], [4.305677, 1.530097, 40.670164], [4.023311, 1.290683, 0.431019], [1.506685, 4.326168, 24.991119], [1.512351, 4.325274, 32.754436], [1.46767, 4.334402, 40.461797], [4.267055, 4.302617, 25.342488], [4.336851, 4.325046, 32.953667], [4.287811, 4.319808, 40.679163], [4.442555, 3.989808, 0.485054], [0.25991, -0.004575, 27.095412], [0.247386, 0.088447, 34.779734], [0.231111, 0.10765, 42.495566], [2.697458, 2.883939, 27.090181], [2.777122, 2.912947, 34.779734], [2.713994, 2.899449, 42.501064], [1.503886, 1.443035, 29.121374], [1.512157, 1.500774, 36.805032], [1.466142, 1.517831, 44.590191], [4.364198, 1.48415, 28.880985], [4.336657, 1.500546, 36.605802], [4.299576, 1.529808, 44.292661], [1.507215, 4.269783, 29.143602], [1.512351, 4.325274, 36.805032], [1.503424, 4.366101, 44.556926], [4.285587, 4.303451, 28.909048], [4.336851, 4.325046, 36.605802], [4.305419, 4.308744, 44.261748], [5.44114, -0.031339, 23.289045], [5.58111, 0.06086, 30.933559], [5.601622, 0.088373, 38.631101], [5.472298, 0.033598, 46.319887], [3.080664, 2.868265, 30.934347], [3.071886, 2.912873, 38.631101], [3.202329, 2.917001, 46.402211], [0.108913, 0.219535, 25.148784], [0.100004, 0.08841, 32.854051], [0.222978, 0.098192, 40.565027], [3.052025, 2.980957, 25.20769], [2.924504, 2.91291, 32.854051], [3.03743, 2.920756, 40.577002], [2.728367, 2.804595, 0.061419], [0.093313, 0.21786, 29.001021], [0.100004, 0.08841, 36.705418], [0.212979, 0.12849, 44.459933], [2.913631, 3.042659, 29.019754], [2.924504, 2.91291, 36.705418], [3.053407, 2.950896, 44.414581], [2.897151, 0.167161, 27.131799], [2.920138, 0.088358, 34.779734], [3.001118, 0.111585, 42.483685], [0.136486, 3.016232, 27.085893], [0.10437, 2.912858, 34.779734], [0.173832, 2.933173, 42.485931], [2.980863, 0.224781, 23.32643], [2.928456, 0.137974, 30.954674], [2.92887, 0.088462, 38.631101], [2.963338, 0.16635, 46.301307], [0.085579, 2.960552, 30.950678], [0.095638, 2.912962, 38.631101], [5.766973, 3.002037, 46.310439]]}}, "run_times": ["r²SCAN relaxation of a strained layer in the DFT code, 4 runs (20 atoms): 21 to 174 s each on 16 vCPUs (AMD EPYC, Intel Xeon).", "r²SCAN bands and permittivity of a strained layer in the DFT code, 2 runs (20 atoms): 63 to 233 s each on 16 vCPUs (AMD EPYC, Intel Xeon).", "r²SCAN, HSE06, dielectric-dependent hybrid and spin–orbit levels of a strained layer in the DFT code, 2 runs (20 atoms): 174 to 222 s each on 16 vCPUs (AMD EPYC).", "r²SCAN relaxation of the superlattice (120 atoms): 340 s on 16 vCPUs (AMD EPYC)."]}